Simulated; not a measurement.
{"formula": "Ba2GdTaO6", "space_group": "C2/m", "property": "refractive index and optical absorption", "method": {"name": "r²SCAN by independent particles, moved to HSE06's gap, without excitons, local fields, phonons or spin–orbit coupling", "program": "dft", "known_error": "We have no test on magnets, and in our tests on 54 other crystals with direct gaps over 1.2 eV, it missed the refractive index measured below the gap by 3% on average."}, "notes": ["In a magnet one shift for all transitions is crude, and those within an ion's own shell, which colour many such crystals, are missing. r²SCAN misplaces the f levels of Gd, so the transitions from or to them are unreliable.", "Spin–orbit coupling, which is left out, narrows the band gap by an estimated 0.11 eV, and may move the onsets by as much.", "The onsets share the error of HSE06's gap. In our tests on 35 oxides of early transition metals to which it gave over 4 eV, HSE06's gap was always wider than the measured one, mostly an edge of absorption, by 1.0 eV on average.", "The remaining notes are on the crystal's structure and ground state.", "In a wide-gap oxide of Ti, V, Nb, Ta, Mo or W, the gap in r²SCAN is typically 0 to 15% below the measured edge of absorption, by our tests.", "With spin–orbit coupling a gap in r²SCAN is usually too narrow, so it needn't be nearer the real one than the gap without.", "r²SCAN can choose the wrong magnetic order, or give one to a crystal that really has none."], "caution": "The crystal's structure or ground state is in some doubt; see the notes after the results.", "values": {"refractive_index_at_long_wavelengths": 2.02, "electronic_permittivity": 4.06, "refractive_index_at_589_nm": 2.05, "refractive_index_at_589_nm_by_polarisation": {"along b": 2.05, "nearly perpendicular to the bc plane": 2.05, "at 4° from c": 2.06}, "birefringence_at_long_wavelengths": 0.011, "birefringence_at_589_nm": 0.012, "abbe_number": 37, "onset_of_direct_absorption_at_1_per_μm_eV": 5.12, "onset_above_band_gap_eV": 0.11, "onset_of_direct_absorption_at_10_per_μm_eV": 5.81, "direct_absorption_at_589_nm_per_μm": 0, "efficiency_of_an_ideal_solar_cell_0.5_μm_thick_by_direct_absorption_percent": 0.0}, "structure": {"cell": {"a": 10.399, "b": 6.007, "c": 6.037, "beta": 125.36}, "sites": [["Ba", "4i", 0.2495, 0, 0.7474], ["Gd", "2a", 0, 0, 0], ["Ta", "2d", 0, 0.5, 0.5], ["O", "4i", 0.267, 0, 0.2195], ["O", "8j", 0.0247, 0.2656, 0.2924]], "relaxed_in": "r²SCAN", "starting_structure": "a calculated one from the Open Quantum Materials Database"}, "ground_state": {"method": "r²SCAN", "program": "dft", "energy_above_hull_meV_per_atom": 0, "magnetic_order": "ferromagnetic", "kind_of_order_is_decided_in_this_method": false}, "notes_on_the_results": {"notes": ["Every transition is moved up by 1.15 eV, which makes the least direct gap 5.02 eV, as in HSE06. That is also its band gap, to within 0.02 eV.", "The transition across r²SCAN's least direct gap, at Γ, is weak: its Kane energy 2|p|²/m is 0.37 eV, as a mean over polarisations. The first transition at that point whose mean Kane energy is 1 eV or more lies 0.09 eV higher.", "The polarisations' onsets lie close together: their spread, from where one reaches 1 per μm to where all do, is 0.04 eV.", "Up to 12 eV, the mean ε₂, smoothed by 0.1 eV, has peaks of 6.0 at 6.9 eV and 4.9 at 8.2 eV.", "The remaining notes are on the crystal's structure and ground state.", "The magnetic order is undecided, since the lowest states are too close to rank with confidence.", "The gap depends on the order: in r²SCAN and on the same k-points, another state, with opposed spins and no net moment, has a gap that is 0.21 eV wider."]}, "run_times": {"this_property": ["HSE06 single point with band energies (10 atoms, 3×3×3 k-mesh, bands at 6 k-points, spin-polarised): 20 s on 16 vCPUs (Intel Xeon).", "r²SCAN single point with independent-particle optics (10 atoms, 6×6×6 k-mesh, 107 bands, k·p interpolation between the k-points, spin-polarised): 50 s on 16 vCPUs (Intel Xeon).", "r²SCAN single point with independent-particle optics (10 atoms, 6×6×6 k-mesh, 1 k-point for the optics, 46 empty bands, spin-polarised): 34 s on 16 vCPUs (Intel Xeon).", "Together these used 28 vCPU-minutes."]}}